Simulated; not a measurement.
{"property": "binding of a point defect to a dislocation", "host": "GaAs", "host_structure": "zinc-blende", "dislocation": "perfect 60° dislocation", "burgers_vector": "1/2⟨110⟩, 4.01 Å long", "line": "⟨110⟩", "glide_plane": "{111}", "core": "Ga core", "form": "glide set, with a 5/7 ring and a single period (rings as seen along the line)", "defect": "Sb in place of As", "series": ["Substitutes for As, and its vacancy, at the perfect 60° dislocation (Ga core) in GaAs, by defect", "Sb in place of As at the dislocations of GaAs, by dislocation"], "definition": "The defect's energy in the perfect crystal less that at its best place found at the core, each over the same cell without it, so that a positive value means attraction. The defect is defined by the atoms added and removed, and may take any shape. The main value has the Fermi level at the middle of each method's own gap, and on each side the charge that HSE06 makes stable there, among those found. The cores' own bands keep their filling.", "cell": "A periodic cell of 576 atoms, 16.0 Å long along the line, has two straight dislocations of opposite sign. Each lies 20 Å from the nearest other, and the cell was strained to cancel its mean stress, except along the line. They were begun undissociated, and the cell is too small for widely split partials. The two cores are chemically unlike, and can carry opposite charges, which shifts each one's electrostatic potential. One dislocation takes the defect.", "method": "Plane-wave PAW DFT in our DFT code, at 0 K, with no vibrations or spin–orbit coupling. Every run has a cutoff of 330 eV (the middle of its fade, and below the program's default for many elements), with our DFT code's larger frozen core for As, and Gaussian smearing of 0.01 eV. r²SCAN relaxed the structures, at its own lattice. The values in HSE06 and a dielectric-dependent r²SCAN hybrid (8.6% exact exchange, which is 1/ε∞ in r²SCAN) are single points on those. Each supercell's energy follows our DFT code's search for lower electronic states, magnetic ones included. The reference is a perfect supercell of 576 atoms with the same length along the line. Forces are under 0.02 eV/Å, at the k-point (¼, ¼, ¼). Charged cells have Kumagai and Oba's correction, with r²SCAN's static permittivity (a mean of 13.7), and the two cells are aligned by the potential at the atoms farthest from the cores. A charge counts only where our own test finds its carriers bound to the defect, and not spread through the cell or along a core. A carrier that only a hybrid's own relaxation would trap is missed.", "search": "At the core the learned potential PET-MAD made 57 relaxations, from unlike sites and from random leaps. At each charge of the main search another learned potential relaxed 37 starts. DFT relaxed 21 structures: the lowest of those and some sites picked for their strain or bonding, and at other charges its own lowest and some with a bond opened. The perfect crystal was searched likewise, with 3 in DFT.", "known_errors": "This kind of calculation missed its small check against measurements. In Si, r²SCAN binds neutral O 44% and neutral B 90% more strongly than measured, and neutral Au 53% more weakly, though measurements average over sites. A weaker check of sites, mostly against images of nitride alloys, passed with 9 of 10: in eight cases in GaN, AlN and diamond (four from one experiment) r²SCAN puts the solute on the observed side of the core, as its size alone would, and in GaN it picks the dislocation that gathers more Al, but not the one that gathers more Mg. Binding energies in other hosts, and the charge levels, are unchecked. In 15 repeats, a cell with 1.8 times the atoms changed r²SCAN's binding by 0.025 eV (3%) on average, and by up to 0.08 eV (20%) for a charged dopant in GaAs. In 5, a longer line changed it by 0.016 eV (1%) on average. In 29 random cases, two searches from different seeds, one twice as wide and neither with exchanges of atoms, gave main values within 0.05 eV in 25. For a vacancy and an interstitial in SiC they differed by 0.6 and 0.7 eV (19 and 66%). In 6 cases the energy at some charge differed by over 0.1 eV, so the other charges and the levels are less sure. On 67 bindings in 14 semiconductors, r²SCAN in VASP differed by 0.024 eV (2%) on average, and at most by 0.18 eV (43%), for Cu in InP. That leaves out five in which VASP ended in another spin state, and those in which it gave no value. In 58 tests of r²SCAN, PBEsol and RPBE on small cells, these settings gave forces within 0.5% of those at 600 eV with the default cores.", "charge": {"at_the_core": 0, "in_the_perfect_crystal": 0}, "binding_energy_eV": {"r²SCAN": 0.56, "HSE06": 0.55, "dielectric-dependent r²SCAN hybrid": 0.57}, "agreement": "All find attraction. They span 0.02 eV, or 4% of their mean size.", "by_charge": {"+2": {"r²SCAN at the core": "leaves holes in a band", "r²SCAN in the perfect crystal": "leaves holes in a band"}, "0": {"r²SCAN at the core": "4 Ga at 2.61–2.76 Å, 0.0 μB", "r²SCAN in the perfect crystal": "4 Ga at 2.59 Å, 0.0 μB", "binding_eV": {"r²SCAN": 0.56, "HSE06": 0.55}}, "−1": {"r²SCAN at the core": "4 Ga at 2.62–2.77 Å, 1.0 μB, but not stable while the clean core is neutral, so the core itself may hold these carriers", "r²SCAN in the perfect crystal": "not calculated"}, "−2": {"r²SCAN at the core": "4 Ga at 2.62–2.78 Å, 0.0 μB, but not stable while the clean core is neutral, so the core itself may hold these carriers", "r²SCAN in the perfect crystal": "leaves electrons in a band"}}, "charge_levels": {"about": "Transitions between the charges that count, in eV above the perfect crystal's valence edge, so with no shallow, hydrogen-like ones. HSE06 has only the charges that r²SCAN makes stable, or nearly so, in or near its gap, at the core or in the crystal. The core's are given only within the window in which the clean core stays neutral, as judged by the clean array's bands and by opening or forming a bond to trap two carriers, with like trials of one.", "r²SCAN": {"crystal's_gap": 0.96, "in_the_perfect_crystal": "none found", "window": [0.16, 0.72], "at_the_core": "none found", "binding_eV_with_the_Fermi_level_at_the_window's_ends": [0.56, 0.56]}, "HSE06": {"crystal's_gap": 1.36, "in_the_perfect_crystal": "none found", "window": [0.17, 1.08], "at_the_core": "none found", "binding_eV_with_the_Fermi_level_at_the_window's_ends": [0.55, 0.55]}}, "by_place": {"about": "r²SCAN's binding at each unlike place that it relaxed, with the charge 0 there and in the perfect crystal.", "columns": ["x from the core's middle (Å)", "y", "the clean site's volume (% over the crystal's)", "nearest atoms", "binding (eV)"], "rows": [[-0.1, -3.3, 15.2, "4 Ga at 2.61–2.76 Å", 0.56], [-3.8, -3.6, 4.0, "4 Ga at 2.61–2.67 Å", 0.25], [3.6, -3.6, 4.1, "4 Ga at 2.60–2.69 Å", 0.24], [3.0, -0.3, 1.6, "4 Ga at 2.56–2.69 Å", 0.19], [-2.1, -0.3, 2.1, "4 Ga at 2.53–2.67 Å", 0.06], [-9.8, 9.5, 0.2, "4 Ga at 2.59–2.60 Å", 0.01, "between the dislocations"], [-0.5, 3.1, -5.9, "4 Ga at 2.54–2.62 Å", -0.24], [-0.1, -3.3, 15.2, "4 Ga at 2.61–2.74 Å", -0.53]]}, "structures_in_r²SCAN": {"about": "Of the main states. Atoms are given in Å from the guest, with z along the line, and at the core y normal to {111}. The crystal's nearest neighbours are 2.45 Å apart. A Löwdin charge depends on its basis, and suits only a comparison of the two places.", "clean_core": {"period_ang": 4.01, "in_8.02_ang_of_line": {"rings_of_3_4_5_or_7_atoms": {"5": 2, "7": 6}, "atoms_without_their_four_usual_neighbours": {"Ga bonded to 2 As and 1 Ga": 2, "Ga bonded to 3 As and 1 Ga": 2}}, "shortest_and_longest_bonds_ang": {"Ga–As": [2.38, 2.65], "Ga–Ga": [2.42, 2.42]}, "least_and_greatest_bond_angle_deg": [93, 143]}, "at_the_core": {"ang_from_the_core's_middle": 3.3, "side": "away from the extra half-plane (stretched)", "clean_site's_Voronoi_volume_percent_over_the_crystal's": 15.2, "clean_site's_neighbours": {"Ga": 4}, "electron's_potential_energy_at_the_clean_site_over_the_far_atoms'_eV": -0.29, "nearest_atoms": "4 Ga at 2.61–2.76 Å", "ang_off_its_site": 0.05, "host_atoms_that_moved_over_0.3_bonds": 0, "Lowdin_charge_e": 0.19, "moment_added_to_the_cell_muB": 0.0, "atoms": ["Sb 0.00 0.00 0.00", "Ga -1.49 0.67 2.04", "Ga -0.06 -2.70 0.10", "Ga -1.49 0.67 -2.16", "Ga 2.65 0.70 0.33", "As -0.04 -0.04 -4.03", "As -0.04 -0.04 4.05", "As -2.12 3.07 1.63", "As 3.69 -0.24 -1.69", "As 1.12 -3.52 -1.89", "As -3.79 -0.26 1.90", "As 1.12 -3.52 2.15", "As -2.42 -3.55 0.03", "As -3.79 -0.26 -2.14", "As 3.69 -0.24 2.35"]}, "in_the_perfect_crystal": {"nearest_atoms": "4 Ga at 2.59 Å", "ang_off_its_site": 0.0, "host_atoms_that_moved_over_0.3_bonds": 0, "Lowdin_charge_e": 0.22, "moment_added_to_the_cell_muB": 0.0, "relaxation_volume_from_the_cell's_pressure_ang3": 11.3, "atoms": ["Sb 0.00 0.00 0.00", "Ga -1.22 0.86 -2.11", "Ga -1.22 0.86 2.11", "Ga 0.00 -2.59 0.00", "Ga 2.44 0.86 0.00", "As 0.00 0.00 -4.04", "As 0.00 0.00 4.04", "As 3.51 0.00 -2.02", "As 1.17 -3.31 -2.02", "As 3.51 0.00 2.02", "As 1.17 -3.31 2.02", "As 2.34 3.31 0.00", "As -2.34 -3.31 0.00", "As -3.51 0.00 -2.02", "As -1.17 3.31 -2.02", "As -1.17 3.31 2.03", "As -3.51 0.00 2.03"]}}, "run_times": ["r²SCAN relaxation of the host alone in the dipole's cell, with a search for lower electronic states, in our DFT code (576 atoms): 45 s on one H200.", "a search of a defect's sites and shapes, with the learned potential PET-MAD, 2 runs (576 atoms): 132 to 182 s each on 16 vCPUs (AMD EPYC).", "r²SCAN relaxation of the defect in the dipole's cell, with a search for lower electronic states, in our DFT code, 21 runs (576 atoms): 48 to 96 s each on one H100.", "relaxations with a learned potential, and not DFT, 7 runs (576 atoms): 4 to 9 s each on one shared H100.", "r²SCAN relaxation of the host after the guest has left, in the dipole's cell, with a search for lower electronic states, in our DFT code, 2 runs (576 atoms): 52 to 61 s each on one H100.", "HSE06 single point of the defect in the dipole's cell, with a search for lower electronic states, in our DFT code, 3 runs (576 atoms): 101 to 113 s each on one H100.", "HSE06 single point of the host alone in the dipole's cell, with a search for lower electronic states, in our DFT code (576 atoms): 92 s on one H200.", "r²SCAN relaxation of carriers that the clean core traps, in the dipole's cell, with a search for lower electronic states, in our DFT code, 5 runs (576 atoms): 67 to 129 s each on one H100.", "r²SCAN relaxation of carriers that the clean core traps, in the dipole's cell, with a search for lower electronic states, in our DFT code (576 atoms): 73 s on one H200.", "dielectric-dependent r²SCAN hybrid single point of the defect in the dipole's cell, with a search for lower electronic states, in our DFT code (576 atoms): 129 s on one H100.", "dielectric-dependent r²SCAN hybrid single point of the host alone in the dipole's cell, with a search for lower electronic states, in our DFT code (576 atoms): 111 s on one H200.", "r²SCAN relaxation of the host alone in the perfect supercell, with a search for lower electronic states, in our DFT code (576 atoms): 41 s on one H100.", "r²SCAN relaxation of the defect in the perfect supercell, with a search for lower electronic states, in our DFT code, 3 runs (576 atoms): 44 to 60 s each on one H100.", "HSE06 single point of the defect in the perfect supercell, with a search for lower electronic states, in our DFT code (576 atoms): 100 s on one H100.", "HSE06 single point of the host alone in the perfect supercell, with a search for lower electronic states, in our DFT code (576 atoms): 87 s on one H200.", "dielectric-dependent r²SCAN hybrid single point of the defect in the perfect supercell, with a search for lower electronic states, in our DFT code (576 atoms): 124 s on one H100.", "dielectric-dependent r²SCAN hybrid single point of the host alone in the perfect supercell, with a search for lower electronic states, in our DFT code (576 atoms): 114 s on one H200."]}